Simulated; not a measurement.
{"defect": "interstitial O", "place": "5.5 Å into the amorphous Al₂O₃ from interface 1, amorphous HfO₂ under amorphous Al₂O₃", "stack": "amorphous HfO₂ on amorphous Al₂O₃", "series": ["interstitial O in a stack of amorphous HfO₂ on amorphous Al₂O₃, by its depth at interface 2, amorphous HfO₂ over amorphous Al₂O₃"], "model": "The clean cell has 250 atoms and is 11.0 × 11.0 Å in the plane. It repeats 12 Å of amorphous HfO₂ and 11 Å of amorphous Al₂O₃, with no vacuum. The periodic stack has 12 Å of amorphous HfO₂ and 11 Å of amorphous Al₂O₃, with two abrupt interfaces and no hydrogen. Both glasses were melted and quenched together, with walls to keep their cations from mixing, on the learned potential NEP89, and then annealed on the learned potential PET-MAD, while a restraint kept the layers from polarising along the normal. This one was chosen from 8 that r²SCAN relaxed, by their energies, gaps, built-in fields and odd coordinations. r²SCAN aged it by keeping whichever of 210 local disturbances lowered it, and relaxed its atoms and its period at a fixed area. It is one model of many possible local structures.", "method": "Plane-wave PAW DFT in our DFT code, with waves that fade out about a cutoff of 510 eV and end at 561, the one k-point (¼, ¼, ¼) and 0.01 eV of Gaussian smearing. The meta-GGA r²SCAN and the screened hybrid HSE06 each relaxed all the atoms, at a fixed lattice. The learned potential PET-MAD, which knows no charge, relaxed 78 starts near this site and proposed 23 forms. Rough neutral single points, and then the relaxed states' orbitals, suggested which charges could be stable with the Fermi level between about -0.2 and 5.8 eV on HSE06's scale below. No charge past ±4 was tried, nor past ±2 in a cell that differs from the clean one only by an O atom or an added H. r²SCAN relaxed the likeliest forms, and some that were built by rule, with the charge +2, +1, 0, −1 or −2. In each charge that it held, it also relaxed any new form among the lowest two that another learned potential found from those forms and 32 or more distortions. That search had two rounds, whose starts and forms are counted together, repeats included. The second had more and other distortions, and handed up to twice as many forms to r²SCAN. HSE06 relaxed the lowest of them and further starts, with the charge +2, +1, 0, −1 or −2. Each charge's lowest state was then solved again, in every functional, with a free spin and a search for lower electronic states. A charge counts only if it stays at the defect. Its periodic images are removed by this study's own solution of Komsa and Pasquarello's model, with a Gaussian charge and a fitted dipole between layers of calculated permittivity, lined up at the far atoms. As a check, HSE06 relaxed each state again in a cell of twice the area, without that search. A layer's band edges are calculated apart, in the same functional on a k-mesh, and lined up by the potential at its inner atoms. They are the bulk material's, and lack a thin layer's confinement, though a monolayer's are those of the lone sheet. A crystal's have r²SCAN's shift from spin–orbit coupling, which nothing else has, and a glass's lie in the tails of its bands. No energy has vibrations or temperature.", "known_errors": "Against 10 measured levels of dangling bonds at Si and SiC under SiO₂, HSE06 was 0.58 eV off on average (28% of the gap). That failed our check, as it did no better between like cases than predicting no change. On Si its +1/0 levels were on average 0.31 eV too low (28%), and its 0/−1 levels 0.13 eV too high (12%). On SiC those of a C adatom over a second-layer C, which may not be the measured centre, were 2.01 eV too high (62%). Against 46 measured levels of main-group defects in bulk crystals, placed in the middle of such stacks' channels, HSE06 gave a value for 43, and was 0.13 eV off on average (7% of the gap). That missed our marks, but beat predicting no change between like cases. Against 24 measured levels of transition metals placed likewise, HSE06 was 0.18 eV off on average (13% of the gap). That passed our check. Against 9 measured levels in insulators, which are less surely assigned, HSE06 gave a value for 7, and was 0.54 eV off on average (8% of the insulator's calculated gap), mostly too low. That missed our marks, but beat predicting no change between like cases. Against 36 measured valence offsets at insulators, HSE06 was 0.73 eV off on average (36% of their size), mostly too low. That missed our marks, but beat predicting no change between like cases. HSE06's isotropic hyperfine couplings were a median of 22% from 9 measured ones. That missed our marks, but beat predicting no change between like cases. This stack's HSE06 barrier for electrons from amorphous HfO₂ into amorphous Al₂O₃, as a mean over its interfaces, is 0.35 eV (126%) under the difference of their measured barriers on Si, and has the opposite sign, so which side's band edge is the higher is probably wrong here. A 4×4 k-mesh moved r²SCAN's formation energies of seven defects by up to 0.03 eV (about 1%) in a stack on Si that is 12 Å wide, and a Si vacancy's by 0.18 eV (about 5%) in one of 11 Å. The search for forms had one round unless the method says two, and it can miss a lower one, above all in a glass. After one round, a harder search put some charge over 0.1 eV lower in r²SCAN in 18 of 70 random defects, by 0.55 eV on average (19% of those formation energies) and up to 1.3. After two, a third round did so in 8 of 50 others, by 0.47 eV on average (23% of those formation energies) and up to 1.0. A state with fewer than two unpaired electrons had our DFT code's light search for lower electronic states, and its standard one lowered none of 180 such states. In 139 defects, VASP's r²SCAN levels on the same structures differed by 0.02 eV on average (0.8% of the first layer's HSE06 gap).", "notes": ["A cell of twice the area moves HSE06's energy of charge −2 by +0.17 eV, so the values aren't converged to better than that.", "A level within about 1 eV of an edge of amorphous Al₂O₃ may be that of a carrier which the glass traps by itself, beside the defect.", "In HSE06 the valence band of amorphous Al₂O₃ reaches into the gap of amorphous HfO₂, to 0.06 eV, so a level or a Fermi level under that lies in that band.", "In HSE06 the conduction band of amorphous Al₂O₃ reaches into the gap of amorphous HfO₂, to 5.50 eV, so a level or a Fermi level over that lies in that band."], "conventions": "Edges, levels and orbitals count from each functional's own valence edge of amorphous HfO₂, where that layer comes nearest to the defect. A formation energy has the Fermi level there, and exchanges atoms with O₂ molecules. Atoms keep their numbers in the clean stack. The near atoms' places count from the defect's centre, with z across the layers. Each is at its periodic image nearest that, so a bond may cross the cell's edge. An IAO charge is an atom's charge in our DFT code's intrinsic atomic orbitals. A distortion includes any shift of whole layers against each other, which so small a cell can exaggerate.", "band_edges_eV": {"HSE06": {"amorphous HfO₂": {"valence": 0.0, "conduction": 5.55}, "amorphous Al₂O₃": {"valence": 0.06, "conduction": 5.5}}, "HISS": {"amorphous HfO₂": {"valence": 0.0, "conduction": 6.36}, "amorphous Al₂O₃": {"valence": -0.02, "conduction": 6.49}}, "TASK": {"amorphous HfO₂": {"valence": 0.0, "conduction": 5.32}, "amorphous Al₂O₃": {"valence": 0.13, "conduction": 6.25}}, "r²SCAN": {"amorphous HfO₂": {"valence": 0.0, "conduction": 4.44}, "amorphous Al₂O₃": {"valence": 0.13, "conduction": 4.5}}}, "lowest held charges as the Fermi level rises through the gap of amorphous HfO₂": {"HSE06": ["+1", "0", "−2"], "HISS": ["+1", "0", "−2"], "TASK": ["+1", "0", "−1", "−2"], "r²SCAN": ["0", "−1", "−2"]}, "charge_transition_levels": [{"charges": "+1/0", "eV": {"HSE06": 1.06, "HISS": 1.52, "TASK": 0.31}, "against amorphous HfO₂": {"in the gap": ["HSE06", "HISS", "TASK"]}, "in_HSE06": {"both_charges_can_be_the_lowest": true, "mass_weighted_distortion_angstrom_root_u": 5.6, "note": "The two charges differ in their bonds, so the distortion and any relaxation energy include that rebonding, which may have a barrier.", "from the edges of amorphous HfO₂, eV": {"over_valence": 1.06, "under_conduction": 4.49}, "from the edges of amorphous Al₂O₃, eV": {"over_valence": 1.0, "under_conduction": 4.44}, "at the fixed atoms of charge +1": {"vertical_level_eV": 3.35, "relaxation_energy_eV": 2.29}, "eV in a cell of twice the area": 1.13}}, {"charges": "0/−1", "eV": {"HSE06": 1.77, "HISS": 2.33, "TASK": 0.72, "r²SCAN": 0.78}, "against amorphous HfO₂": {"in the gap": ["HSE06", "HISS", "TASK", "r²SCAN"]}, "in_HSE06": {"both_charges_can_be_the_lowest": false, "mass_weighted_distortion_angstrom_root_u": 13.9, "note": "The two charges differ in their bonds, so the distortion and any relaxation energy include that rebonding, which may have a barrier.", "from the edges of amorphous HfO₂, eV": {"over_valence": 1.77, "under_conduction": 3.78}, "from the edges of amorphous Al₂O₃, eV": {"over_valence": 1.71, "under_conduction": 3.72}, "eV in a cell of twice the area": 1.91}}, {"charges": "0/−2", "eV": {"HSE06": 1.72, "HISS": 2.22, "TASK": 0.89, "r²SCAN": 0.9}, "against amorphous HfO₂": {"in the gap": ["HSE06", "HISS", "TASK", "r²SCAN"]}, "in_HSE06": {"both_charges_can_be_the_lowest": true, "mass_weighted_distortion_angstrom_root_u": 15.9, "note": "The two charges differ in their bonds, so the distortion and any relaxation energy include that rebonding, which may have a barrier.", "from the edges of amorphous HfO₂, eV": {"over_valence": 1.72, "under_conduction": 3.83}, "from the edges of amorphous Al₂O₃, eV": {"over_valence": 1.66, "under_conduction": 3.77}, "eV in a cell of twice the area": 1.8}}, {"charges": "−1/−2", "eV": {"HSE06": 1.67, "HISS": 2.12, "TASK": 1.07, "r²SCAN": 1.02}, "against amorphous HfO₂": {"in the gap": ["HSE06", "HISS", "TASK", "r²SCAN"]}, "in_HSE06": {"both_charges_can_be_the_lowest": false, "mass_weighted_distortion_angstrom_root_u": 5.3, "note": "The two charges differ in their bonds, so the distortion and any relaxation energy include that rebonding, which may have a barrier.", "from the edges of amorphous HfO₂, eV": {"over_valence": 1.67, "under_conduction": 3.88}, "from the edges of amorphous Al₂O₃, eV": {"over_valence": 1.61, "under_conduction": 3.82}, "at the fixed atoms of charge −1": {"vertical_level_eV": 3.99, "relaxation_energy_eV": 2.32}, "eV in a cell of twice the area": 1.7}}], "U = E(q+1) + E(q−1) − 2E(q), in eV, by q": {"0": {"HSE06": 0.71, "HISS": 0.81, "TASK": 0.41}, "−1": {"HSE06": -0.1, "HISS": -0.21, "TASK": 0.35, "r²SCAN": 0.24}}, "charge_states": [{"charge": "+1", "formation_energy_eV": {"HSE06": 0.36, "HISS": -0.1}, "in_HSE06": {"net_spin_moment_mu_B": 1, "atoms": [{"atom": "O251", "bonds_angstrom": {"O76": 1.32, "Al169": 1.851}, "bond_angles_degrees": [74.4], "iao_charge": -0.18}, {"atom": "O76", "bonds_angstrom": {"O251": 1.32, "Al169": 1.964, "Al139": 2.043}, "bond_angles_degrees": [65.2, 112.7, 150.5], "iao_charge": -0.19, "iao_charge_in_the_clean_stack": -0.91}, {"atom": "Al138", "bonds_angstrom": {"O67": 1.746, "O205": 1.786, "O223": 1.791, "O224": 1.832}, "bond_angles_degrees": [85.5, 88.5, 107.1, 111.5, 117.3, 129.6], "iao_charge": 1.34, "iao_charge_in_the_clean_stack": 1.32}, {"atom": "O183", "bonds_angstrom": {"Al165": 1.791, "Al160": 1.837, "Al147": 1.916}, "bond_angles_degrees": [92.5, 105.3, 146.5], "iao_charge": -0.89, "iao_charge_in_the_clean_stack": -0.86}], "new_bonds_angstrom": {"O76–O251": 1.32, "O119–Al149": 1.95, "Al138–O224": 1.83, "Al169–O251": 1.85}, "broken_bonds_angstrom": {"O76–Al138": 2.69, "Al138–O183": 2.69}, "largest_move_of_a_host_atom_angstrom": {"within 5 Å": 0.8, "beyond": 0.37}, "hirshfeld_spins": {"O251": 0.48, "O76": 0.43}, "hyperfine_couplings_MHz": [{"atom": "O251", "isotope": "O-17", "isotropic": -41.4, "principal_values": [-222.6, 47.7, 50.7]}, {"atom": "O76", "isotope": "O-17", "isotropic": -44.9, "principal_values": [-214.6, 38.5, 41.3]}, {"atom": "O185", "isotope": "O-17", "isotropic": -6.8, "principal_values": [-14.4, -3.1, -2.9]}, {"atom": "Al169", "isotope": "Al-27", "isotropic": -11.3, "principal_values": [-13.0, -12.0, -8.8]}], "localised_orbitals": [{"eV": 2.28, "spin": "down", "filling": 0.0, "share_on_the_near_atoms": 0.97, "largest_shares": {"O251": 0.47, "O76": 0.42}}], "included_correction_for_periodic_images_eV": 0.12, "near_atoms_angstrom": {"O251": [0.04, -0.12, -0.06], "O76": [1.24, 0.17, 0.39], "Al169": [1.07, 0.19, -1.57], "O112": [-0.09, -0.61, 2.39], "O181": [-2.38, 0.06, -1.17], "O205": [1.26, 2.0, -1.36], "O107": [-0.16, 0.09, -2.81], "Al139": [1.69, -0.81, 2.13], "Al166": [-1.29, -1.76, 1.81], "O67": [0.07, 2.38, 1.58], "O218": [1.95, -1.37, -1.61], "O69": [-1.67, -2.44, 0.2], "O185": [1.98, -2.08, 0.88], "Al138": [1.03, 2.84, 0.2], "Al151": [0.06, 1.14, 2.84], "Al155": [-1.85, 0.96, -2.61], "Al130": [-2.68, -1.74, -1.12], "O183": [3.46, 2.04, 1.02], "O224": [-0.16, 4.21, -0.1], "Al165": [4.45, 1.3, -0.28], "Al147": [3.02, 2.05, 2.88], "O223": [2.24, 4.14, 0.44], "Al160": [3.94, 3.81, 1.04]}}, "change of HSE06's formation energy in a cell of twice the area, eV": -0.06}, {"charge": "0", "formation_energy_eV": {"HSE06": 1.42, "HISS": 1.42, "r²SCAN": 1.24}, "in_HSE06": {"net_spin_moment_mu_B": 0, "atoms": [{"atom": "O251", "bonds_angstrom": {"O76": 1.488, "Al169": 1.757}, "bond_angles_degrees": [74.6], "iao_charge": -0.47}], "new_bonds_angstrom": {"O76–O251": 1.49, "Al169–O251": 1.76}, "largest_move_of_a_host_atom_angstrom": {"within 5 Å": 0.32, "beyond": 0.1}, "localised_orbitals": [{"eV": 0.06, "spin": "both", "filling": 1.0, "share_on_the_near_atoms": 0.87, "largest_shares": {"O251": 0.5, "O76": 0.23}}], "included_correction_for_periodic_images_eV": 0.0, "near_atoms_angstrom": {"O251": [0.0, 0.0, 0.0], "O76": [1.36, 0.36, 0.47], "Al169": [0.98, 0.11, -1.45], "O112": [-0.06, -0.6, 2.43], "O181": [-2.42, 0.05, -1.19], "O205": [1.32, 1.95, -1.41], "Al138": [1.47, 2.29, 0.35], "Al139": [1.71, -0.73, 2.03], "Al166": [-1.24, -1.72, 1.76], "O107": [-0.17, 0.07, -2.8], "O218": [1.95, -1.38, -1.62], "O67": [0.18, 2.4, 1.6], "O69": [-1.69, -2.45, 0.2], "O185": [1.98, -2.07, 0.85], "Al151": [0.06, 1.15, 2.84], "Al155": [-1.85, 0.95, -2.61], "Al130": [-2.71, -1.74, -1.1]}}, "change of HSE06's formation energy in a cell of twice the area, eV": 0.01, "higher_forms_without_the_electronic_search": {"HSE06": [{"eV_higher": 0.12, "net_spin_moment_mu_B": 0, "new_bonds_angstrom": {"O76–O251": 1.5, "Al138–O224": 2.02, "Al138–O251": 2.04, "Al139–O251": 1.97, "Al169–O251": 1.99}, "broken_bonds_angstrom": {"O76–Al138": 2.6, "O76–Al139": 2.76, "Al138–O183": 2.71}}], "r²SCAN": [{"eV_higher": 0.1, "net_spin_moment_mu_B": 0, "new_bonds_angstrom": {"O76–O251": 1.54, "Al138–O224": 2.02, "Al138–O251": 2.04, "Al139–O251": 1.98, "Al169–O251": 1.99}, "broken_bonds_angstrom": {"O76–Al138": 2.59, "O76–Al139": 2.79, "Al138–O183": 2.72}}, {"eV_higher": 0.31, "net_spin_moment_mu_B": 0, "new_bonds_angstrom": {"O76–O112": 1.49, "O76–Al166": 1.77, "Al138–O251": 1.83, "Al139–O251": 1.81, "Al169–O251": 1.76}, "broken_bonds_angstrom": {"O76–Al138": 3.73, "O76–Al139": 2.72, "O76–Al169": 2.98}}, {"eV_higher": 0.35, "net_spin_moment_mu_B": 0, "new_bonds_angstrom": {"O69–O251": 1.49, "Al149–O205": 1.96, "Al154–O241": 2.04, "Al166–O251": 1.84, "Al169–O251": 1.94}, "broken_bonds_angstrom": {"O69–Al166": 2.39, "Al130–O243": 2.93, "Al137–O241": 2.88, "Al138–O223": 2.62, "Al169–O205": 3.83}}, {"eV_higher": 0.4, "net_spin_moment_mu_B": 0, "new_bonds_angstrom": {"O69–O251": 1.51, "Al149–O205": 1.98, "Al150–O223": 2.15, "Al166–O251": 1.83, "Al169–O251": 1.97}, "broken_bonds_angstrom": {"Al138–O223": 2.64, "Al169–O205": 3.87}}, {"eV_higher": 0.64, "net_spin_moment_mu_B": 0, "new_bonds_angstrom": {"O60–Al151": 2.29, "Al139–O251": 1.83, "Al164–O251": 1.77, "O185–O251": 1.49}, "broken_bonds_angstrom": {"Al139–O185": 2.6}}, {"eV_higher": 0.67, "net_spin_moment_mu_B": 2, "new_bonds_angstrom": {"Al166–O251": 1.91, "Al169–O251": 1.88}}, {"eV_higher": 0.82, "net_spin_moment_mu_B": 0, "new_bonds_angstrom": {"Al164–O251": 1.95, "O185–O251": 1.54}}]}}, {"charge": "−1", "formation_energy_eV": {"HSE06": 3.2, "HISS": 3.75, "r²SCAN": 2.02}, "in_HSE06": {"net_spin_moment_mu_B": 1, "atoms": [{"atom": "O251", "bonds_angstrom": {"Al166": 1.775, "Al169": 1.836, "Al130": 2.031}, "bond_angles_degrees": [108.6, 116.4, 135.0], "iao_charge": -0.77}, {"atom": "O69", "bonds_angstrom": {"Al157": 1.828, "Al130": 1.84}, "bond_angles_degrees": [96.1], "iao_charge": -0.57, "iao_charge_in_the_clean_stack": -0.9}, {"atom": "Al166", "bonds_angstrom": {"O112": 1.747, "O80": 1.759, "O233": 1.764, "O251": 1.775}, "bond_angles_degrees": [98.6, 98.8, 99.2, 106.0, 110.4, 136.2], "iao_charge": 1.36, "iao_charge_in_the_clean_stack": 1.39}, {"atom": "Al138", "bonds_angstrom": {"O205": 1.749, "O76": 1.749, "O67": 1.792, "O183": 1.901}, "bond_angles_degrees": [98.9, 99.5, 101.6, 115.6, 118.8, 121.4], "iao_charge": 1.34, "iao_charge_in_the_clean_stack": 1.32}, {"atom": "O223", "bonds_angstrom": {"Al160": 1.783, "Al149": 1.897, "Al150": 2.11}, "bond_angles_degrees": [107.4, 122.0, 128.8], "iao_charge": -0.87, "iao_charge_in_the_clean_stack": -0.88}, {"atom": "Al169", "bonds_angstrom": {"O76": 1.76, "O218": 1.773, "O107": 1.777, "O251": 1.836}, "bond_angles_degrees": [100.4, 104.0, 104.1, 104.9, 118.8, 126.1], "iao_charge": 1.35, "iao_charge_in_the_clean_stack": 1.37}, {"atom": "O205", "bonds_angstrom": {"Al138": 1.749, "Al159": 1.85, "Al149": 1.968}, "bond_angles_degrees": [95.8, 104.0, 135.0], "iao_charge": -0.89, "iao_charge_in_the_clean_stack": -0.89}], "new_bonds_angstrom": {"O71–Al121": 2.22, "Al130–O251": 2.03, "Al149–O205": 1.97, "Al150–O223": 2.11, "Al166–O251": 1.78, "Al169–O251": 1.84}, "broken_bonds_angstrom": {"O69–Al166": 2.36, "Al138–O223": 2.64, "Al169–O205": 3.88}, "largest_move_of_a_host_atom_angstrom": {"within 5 Å": 1.28, "beyond": 0.96}, "hirshfeld_spins": {"O69": 0.64, "O251": 0.27}, "hyperfine_couplings_MHz": [{"atom": "O69", "isotope": "O-17", "isotropic": -43.9, "principal_values": [-268.3, 68.2, 68.5]}, {"atom": "O251", "isotope": "O-17", "isotropic": -76.5, "principal_values": [-177.5, -26.5, -25.7]}, {"atom": "Al157", "isotope": "Al-27", "isotropic": -18.8, "principal_values": [-20.0, -19.7, -16.7]}, {"atom": "O73", "isotope": "O-17", "isotropic": -3.8, "principal_values": [-12.3, 0.3, 0.4]}], "localised_orbitals": [{"eV": 3.19, "spin": "down", "filling": 0.0, "share_on_the_near_atoms": 0.93, "largest_shares": {"O69": 0.6, "O251": 0.26}}], "included_correction_for_periodic_images_eV": 0.06, "near_atoms_angstrom": {"O76": [1.3, 0.29, 0.19], "Al169": [0.53, -0.8, -0.96], "O251": [-0.9, -1.38, 0.04], "O107": [-0.21, -0.12, -2.42], "O112": [-0.01, -0.56, 2.42], "Al138": [1.44, 2.02, 0.39], "Al139": [1.73, -0.7, 1.88], "Al166": [-1.18, -1.68, 1.77], "O67": [0.11, 2.36, 1.54], "O181": [-2.64, -0.03, -1.27], "O185": [1.95, -2.11, 0.82], "O218": [1.85, -1.81, -1.57], "Al151": [0.09, 1.16, 2.84], "Al155": [-1.82, 0.89, -2.52], "Al130": [-2.58, -1.87, -0.99], "O205": [1.52, 2.95, -1.1], "O69": [-1.97, -3.2, 0.13], "O80": [-0.36, -3.19, 2.13], "O183": [3.26, 2.12, 0.91], "Al159": [0.49, 3.05, -2.63], "O233": [-2.5, -1.4, 2.91], "Al157": [-0.88, -4.01, -1.1], "Al149": [1.19, 4.8, -0.52], "O223": [2.16, 4.47, 1.08], "Al160": [3.87, 3.97, 1.06], "Al150": [1.69, 5.05, 3.05]}}, "change of HSE06's formation energy in a cell of twice the area, eV": 0.15, "higher_forms_without_the_electronic_search": {"r²SCAN": [{"eV_higher": 0.35, "net_spin_moment_mu_B": 1, "new_bonds_angstrom": {"Al166–O251": 1.88, "Al169–O251": 1.86}}]}}, {"charge": "−2", "formation_energy_eV": {"HSE06": 4.87, "HISS": 5.87, "r²SCAN": 3.03}, "in_HSE06": {"net_spin_moment_mu_B": 0, "atoms": [{"atom": "O251", "bonds_angstrom": {"Al166": 1.753, "Al169": 1.802, "Al130": 1.905}, "bond_angles_degrees": [109.4, 116.5, 134.1], "iao_charge": -0.9}, {"atom": "O69", "bonds_angstrom": {"Al157": 1.781, "Al130": 1.815, "Al133": 1.867}, "bond_angles_degrees": [91.7, 96.7, 98.6], "iao_charge": -0.94, "iao_charge_in_the_clean_stack": -0.9}, {"atom": "Al166", "bonds_angstrom": {"O112": 1.737, "O251": 1.753, "O80": 1.759, "O233": 1.767}, "bond_angles_degrees": [99.3, 101.6, 101.7, 103.1, 108.5, 137.4], "iao_charge": 1.37, "iao_charge_in_the_clean_stack": 1.39}, {"atom": "Al133", "bonds_angstrom": {"O195": 1.778, "O206": 1.806, "O73": 1.846, "O69": 1.867, "O191": 2.27}, "iao_charge": 1.33, "iao_charge_in_the_clean_stack": 1.31}, {"atom": "O176", "bonds_angstrom": {"Al128": 1.758, "Al124": 1.85, "Al163": 1.859}, "bond_angles_degrees": [99.8, 112.8, 143.4], "iao_charge": -0.9, "iao_charge_in_the_clean_stack": -0.86}, {"atom": "Al138", "bonds_angstrom": {"O76": 1.743, "O205": 1.745, "O67": 1.79, "O183": 1.904}, "bond_angles_degrees": [98.9, 99.4, 101.7, 116.2, 119.2, 120.5], "iao_charge": 1.34, "iao_charge_in_the_clean_stack": 1.32}, {"atom": "O223", "bonds_angstrom": {"Al160": 1.79, "Al149": 1.918, "Al150": 2.05}, "bond_angles_degrees": [109.4, 120.9, 128.2], "iao_charge": -0.87, "iao_charge_in_the_clean_stack": -0.88}, {"atom": "Al169", "bonds_angstrom": {"O76": 1.775, "O218": 1.78, "O107": 1.783, "O251": 1.802}, "bond_angles_degrees": [101.4, 102.2, 102.4, 105.4, 119.3, 127.7], "iao_charge": 1.35, "iao_charge_in_the_clean_stack": 1.37}], "new_bonds_angstrom": {"Hf34–O68": 2.74, "O69–Al133": 1.87, "O71–Al121": 2.16, "Al130–O251": 1.91, "Al149–O205": 1.97, "Al150–O223": 2.05, "Al166–O251": 1.75, "Al169–O251": 1.8}, "broken_bonds_angstrom": {"O69–Al166": 2.9, "Al133–O176": 2.95, "Al138–O223": 2.67, "Al169–O205": 3.9}, "largest_move_of_a_host_atom_angstrom": {"within 5 Å": 1.31, "beyond": 0.96}, "included_correction_for_periodic_images_eV": 0.24, "near_atoms_angstrom": {"Al169": [0.48, -0.81, -0.94], "O76": [1.3, 0.28, 0.2], "O251": [-0.92, -1.36, 0.05], "O107": [-0.22, -0.14, -2.43], "Al138": [1.44, 2.01, 0.38], "O112": [0.0, -0.56, 2.46], "Al139": [1.73, -0.69, 1.87], "Al166": [-1.19, -1.62, 1.76], "O67": [0.12, 2.36, 1.55], "O181": [-2.64, -0.02, -1.26], "O185": [1.94, -2.12, 0.83], "O218": [1.83, -1.79, -1.56], "Al151": [0.09, 1.17, 2.85], "Al155": [-1.82, 0.86, -2.53], "Al130": [-2.48, -1.88, -0.92], "O205": [1.54, 2.94, -1.09], "O80": [-0.47, -3.2, 2.04], "O183": [3.26, 2.12, 0.93], "O233": [-2.49, -1.38, 2.92], "O69": [-2.27, -3.51, -0.15], "Al157": [-0.91, -4.09, -1.13], "Al163": [-1.86, 3.85, -1.05], "Al149": [1.19, 4.8, -0.53], "O206": [-3.74, -2.78, -1.95], "O223": [2.16, 4.48, 1.1], "O176": [-3.61, 3.66, -1.65], "Al128": [-4.42, 3.4, -0.11], "Al160": [3.87, 3.97, 1.06], "Al133": [-3.5, -4.41, -1.23], "O73": [-2.01, -5.4, -1.67], "Al124": [-3.71, 3.33, -3.46], "Al150": [1.65, 5.04, 3.0], "O195": [-4.57, -4.97, 0.08], "O191": [-5.24, -4.72, -2.66]}}, "change of HSE06's formation energy in a cell of twice the area, eV": 0.17, "higher_forms_without_the_electronic_search": {"r²SCAN": [{"eV_higher": 0.3, "net_spin_moment_mu_B": 0, "new_bonds_angstrom": {"O71–Al121": 2.14, "Al130–O251": 1.97, "Al149–O205": 1.98, "Al150–O223": 2.06, "Al166–O251": 1.77, "Al169–O251": 1.75}, "broken_bonds_angstrom": {"Al133–O176": 2.47, "Al138–O223": 2.61, "Al150–O173": 2.34, "Al169–O205": 3.8}}, {"eV_higher": 0.44, "net_spin_moment_mu_B": 0, "new_bonds_angstrom": {"O71–Al121": 2.17, "O115–Al168": 2.07, "Al149–O205": 2.03, "Al150–O223": 1.98, "Al157–O251": 2.1, "Al164–O251": 2.04, "Al166–O251": 1.88, "Al169–O251": 1.75}, "broken_bonds_angstrom": {"Al138–O223": 2.6, "Al169–O205": 3.91}}]}}], "to_add_to_HSE06's_formation_energies_eV": {"with O from amorphous Al₂O₃ that is in equilibrium with the element Al": 5.0}, "HSE06's levels beyond that range, without the electronic search, eV": {"+2/+1": -0.71}, "charges_tried_and_not_held": {"r²SCAN": {"+2": "the charge or a change of bonds went elsewhere in the stack", "+1": "a hole lay in the stack's own filled states, wholly or in part"}}, "agreement_of_the_functionals": {"formation_energies_of_one_sign": "3 of 4"}, "run_times": ["r²SCAN relaxation in our DFT code, 23 runs (250 to 251 atoms): 68 to 1,308 s each on 16 vCPUs (AMD EPYC, Intel Xeon).", "search of the defect's forms with the learned potential PET-MAD, 2 runs (251 atoms): 269 to 475 s each on 16 vCPUs (AMD EPYC, Intel Xeon).", "r²SCAN single point with a search for lower states in our DFT code (250 atoms): 233 s on 16 vCPUs (AMD EPYC).", "r²SCAN rough single points on the proposed forms in our DFT code, 6 runs (251 atoms): 155 to 286 s each on 16 vCPUs (AMD EPYC, AMD EPYC 9755, Intel Xeon 6975P-C).", "relaxations with a learned potential, and not DFT, 7 runs (251 atoms): 11 to 19 s each on one shared H100.", "r²SCAN relaxation in our DFT code, 14 runs (250 to 251 atoms): 13 to 34 s each on one H100.", "r²SCAN single point with a search for lower states in our DFT code, 4 runs (251 atoms): 15 to 38 s each on one H100.", "HSE06 relaxation in our DFT code (250 atoms): 497 s on 16 vCPUs (AMD EPYC).", "HSE06 single point with a search for lower states in our DFT code (250 atoms): 50 s on one H200.", "HSE06 relaxation in our DFT code, 10 runs (251 to 501 atoms): 22 to 130 s each on one H100.", "HSE06 single point with a search for lower states in our DFT code, 7 runs (251 atoms): 46 to 252 s each on one H100.", "HISS single point with a search for lower states in our DFT code, 4 runs (251 atoms): 63 to 93 s each on one H100.", "HISS single point with a search for lower states in our DFT code (250 atoms): 88 s on one H200.", "TASK single point with a search for lower states in our DFT code, 4 runs (251 atoms): 15 to 16 s each on one H100.", "TASK single point with a search for lower states in our DFT code (250 atoms): 205 s on 16 vCPUs (AMD EPYC).", "HSE06 relaxation in our DFT code (500 atoms): 27 s on one H200."]}